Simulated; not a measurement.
{"formula": "CdZnGe2As4", "space_group": "I-4", "property": "refractive index and optical absorption", "method": {"name": "r²SCAN by independent particles, moved to HSE06's gap, without excitons, local fields, phonons or spin–orbit coupling", "program": "dft", "known_error": "In our tests on 54 crystals with direct gaps over 1.2 eV, it missed the refractive index measured below the gap by 3% on average, while Abbe numbers were about a quarter too high, and absorption near the edge was often only half the measured."}, "caution": "Some of these results are doubtful; see the notes after them.", "structure": {"cell": {"a": 5.818, "c": 11.288}, "sites": [["Cd", "2a", 0, 0, 0], ["Zn", "2c", 0, 0.5, 0.25], ["Ge", "2b", 0, 0, 0.5], ["Ge", "2d", 0, 0.5, 0.75], ["As", "8g", 0.2352, 0.2385, 0.6299]], "relaxed_in": "r²SCAN", "starting_structure": "a calculated one from the Open Quantum Materials Database"}, "values": {"refractive_index_at_long_wavelengths": 3.59, "electronic_permittivity": 12.9, "refractive_index_at_589_nm": 4.6, "refractive_index_at_589_nm_by_polarisation": {"across c": 4.61, "along c": 4.59}, "birefringence_at_long_wavelengths": 0.067, "birefringence_at_589_nm": 0.023, "abbe_number": null, "onset_of_direct_absorption_at_1_per_μm_eV": 0.83, "onset_above_band_gap_eV": 0.11, "onset_of_direct_absorption_at_10_per_μm_eV": 1.87, "direct_absorption_at_589_nm_per_μm": 24, "efficiency_of_an_ideal_solar_cell_0.5_μm_thick_by_direct_absorption_percent": 21.4}, "ground_state": {"method": "r²SCAN", "program": "dft", "energy_above_hull_meV_per_atom": 10, "magnetic_order": "none"}, "notes_on_the_results": {"notes": ["Every transition is moved up by 0.39 eV, which makes the least direct gap 0.71 eV, as in HSE06. That is also its band gap.", "The transition across r²SCAN's least direct gap, at Γ, is allowed: its Kane energy 2|p|²/m is 4.6 eV, as a mean over polarisations (0.00 across c and 14 along c). Another strong transition lies only 0.08 eV higher, and isn't counted.", "Some polarisation reaches 1 per μm at 0.76 eV, and at 0.85 eV all of them do, a spread of 0.09 eV. By axis, it is first reached at 0.85 eV across c and 0.76 eV along c.", "Up to 8 eV, the mean ε₂, smoothed, has peaks of 13 at 2.3 eV and 16 at 4.8 eV.", "Light of 589 nm lies above the direct gap, so the index there is the real part of a complex one, which we haven't tested and which can change fast with the wavelength. The mean index doesn't rise from 656 nm to 486, where it is 4.34 and 3.61, so it has no Abbe number.", "Sunlight (AM1.5G) offers 60.0 mA/cm² above the band gap of 0.71 eV, of which a film 500 nm thick on a mirror, with no reflection at its front, absorbs 53.6. With only the radiative loss of a perfect absorber with that gap, a film's efficiency would be 21.4%. That is as uncertain as the absorption near the edge.", "The shift exceeds the gap that it corrects, so the strength of the absorption near the edge is uncertain.", "Spin–orbit coupling, which is left out, narrows the least direct gap by 0.09 eV, and may move the onsets by as much.", "The onsets share the error of HSE06's gap. In our tests on 27 semiconductors to which it gave under 1 eV, HSE06 missed the measured gap by 0.2 eV on average.", "The remaining notes are on the crystal's structure and ground state.", "In r²SCAN, a gap as narrow as this crystal's is often half the real one, or less."]}, "run_times": {"this_property": ["HSE06 single point with band energies (8 atoms, 75 k-points, bands at 1 k-point): 2.2 min on 16 vCPUs (Intel Xeon).", "r²SCAN single point with independent-particle optics, 2 runs (8 atoms, 200 k-points): 20 s (1 k-point for the optics, 11 empty bands) and 8.8 min (36 empty bands) on 4 vCPUs.", "Together these used 72 vCPU-minutes."]}}